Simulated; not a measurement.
{"formula": "La5AgTe8", "space_group": "I-4", "property": "effective masses", "method": {"name": "r²SCAN+rVV10 without spin–orbit coupling or phonons, as the bare bands' conductivity masses, averaged over each edge's carriers at 300 K", "program": "The DFT code and BoltzTraP2 26.3.1", "known_error": "In our tests against HSE06 with spin–orbit coupling, r²SCAN's mean masses were 8% off for the electrons of 12 semiconductors and 13% off for the holes of nine, which were mostly too light."}, "notes": ["A carrier's mass is the harmonic mean over directions.", "The distance to the next band is the least at one k-point, among the states within 0.1 eV of the edge.", "Spin–orbit coupling on its heavy atoms can change the masses markedly.", "Spin–orbit coupling splits a degenerate valence top, and can make the holes' density-of-states mass lighter.", "Coordinates of k are in the reciprocal axes of the conventional cell.", "The remaining notes are on the crystal's structure and ground state.", "r²SCAN+rVV10 puts Cu's and Ag's filled d levels too high, so such a compound's gap is typically 0.6 to 1.1 eV too narrow, and can close.", "With spin–orbit coupling a gap in r²SCAN+rVV10 is usually too narrow, so it needn't be nearer the real one than the gap without."], "structure": {"cell": {"a": 9.544, "c": 9.797}, "sites": [["Ag", "2a", 0, 0, 0], ["La", "2c", 0, 0.5, 0.25], ["La", "8g", 0.1267, 0.2518, 0.6318], ["Te", "8g", 0.0682, 0.313, 0.9571], ["Te", "8g", 0.0784, 0.1796, 0.3136]], "relaxed_in": "r²SCAN+rVV10", "starting_structure": "a calculated one from the Alexandria database"}, "values": {"electron_mass_mₑ": 0.68, "electron_masses_by_direction_mₑ": {"in the ab plane": 0.56, "along c": 1.2}, "electron_density_of_states_mass_mₑ": 0.65, "effective_density_of_conduction_states_at_300_K_per_cm3": 1.3e+19, "conduction_bottom_at": "Γ", "distance_to_the_next_conduction_band_eV": 0.15, "hole_mass_mₑ": 1.3, "hole_masses_by_direction_mₑ": {"in the ab plane": 0.94, "along c": 4.3}, "hole_density_of_states_mass_mₑ": 4.6, "effective_density_of_valence_states_at_300_K_per_cm3": 2.5e+20, "valence_top_at": "zone-boundary point k = (0, 0, 1)", "distance_to_the_next_valence_band_eV": 0.0}, "ground_state": {"method": "r²SCAN+rVV10", "program": "dft", "energy_above_hull_meV_per_atom": 35, "magnetic_order": "none"}, "notes_on_the_results": {"notes": ["The valence band comes within 0.02 eV of its top at Γ too.", "Two bands meet at the valence top, to within 5 meV."]}, "run_times": {"this_property": ["r²SCAN+rVV10 single point with band energies, 6 runs (14 atoms, 3×3×3 k-mesh): from 11 s (bands at 20 k-points) to 80 s (bands at 320 k-points) on 16 vCPUs (AMD EPYC), summing to 5.5 min.", "BoltzTraP2, band interpolation and Boltzmann transport (14 atoms, 9 bands, 642 irreducible k-points): 13 s on 4 vCPUs (AMD EPYC).", "Together these used 88 vCPU-minutes."]}}